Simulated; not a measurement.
{"formula": "BPO4", "space_group": "I-4", "property": "the band gap in LAK, TASK, mTASK or HLE17, semilocal stand-ins for a hybrid", "method": {"name": "a meta-GGA made for gaps, starting from the crystal as relaxed in r²SCAN", "program": "VASP 6.6.1", "settings": {"functional": "HLE17"}, "run_in": "HLE17", "in_general": "Each meta-GGA is self-consistent on the ground state's structure and magnetic order, without spin–orbit coupling. In our tests against measured gaps, mean errors for s–p semiconductors and wide-gap insulators were: TASK +0.1 and −0.5 eV, mTASK +0.4 and +0.5, LAK −0.2 and −2.4, HLE17 −0.3 and −1.7, and r²SCAN −0.6 and −2.5. All were low for oxides with empty d shells, and TASK averaged −0.7 in oxides and fluorides. VASP gives the levels, and our own scripts find the band edges. Any check in GPAW calls Libxc through a wrapper of our own for LAK and HLE17, and makes some of its PAW files afresh.", "caveats": ["HLE17's authors scaled its exchange and correlation empirically, partly to match semiconductors' measured band gaps, and this crystal may have been among those used."]}, "structure": {"cell": {"a": 4.352, "c": 6.659}, "sites": [["B", "2a", 0, 0, 0], ["P", "2c", 0, 0.5, 0.25], ["O", "8g", 0.1387, 0.2414, 0.1231]], "relaxed_in": "r²SCAN", "starting_structure": "a measured one from the Crystallography Open Database"}, "values": {"band_gap_in_HLE17_in_eV": 8.73, "excess_of_the_least_direct_gap_over_the_band_gap_in_HLE17_in_eV": 0.16}, "notes_on_the_results": {"notes": ["Band gap in HLE17, by VASP, on the structure that r²SCAN gave: 8.73 eV, indirect, from the zone-boundary point k = (0, 0, 1) to Γ. The least direct gap is 8.89 eV, at Γ. Here k is in the reciprocal axes of the conventional cell.", "Band gap in r²SCAN itself, by our DFT code in the ground state: 8.26 eV, indirect, from the zone-boundary point k = (0, 0, 1) to Γ."]}, "run_times": {"this_calculation": ["VASP, HLE17 ground state and band-edge search (6 atoms, 144 k-points): 52 s on 16 vCPUs (AMD EPYC)."]}}